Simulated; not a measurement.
{"formula": "Ca2Pd3GeSi4", "space_group": "P-4m2", "property": "relaxed structure and formation energy", "method": {"name": "r²SCAN", "program": "dft", "known_error": "On alloys and other crystals with few anions or none in our tests, it missed measured formation enthalpies by 0.05 eV per atom and volumes by 1.5% on average. Its competing phases and elements may have used any of our builds. Put on one zero, their energies agreed within 0.13 meV per atom in nine of ten, but about one magnetic run in fifty ended in another state."}, "notes": ["A learned potential took the relaxation's first steps, and DFT finished it. No distortion of lower symmetry was looked for, except any that an order of spins or orbitals brings, so the crystal may be unstable against one.", "The hull is built from a list of measured and predicted phases of these elements, in the same method. Most of those were relaxed by a learned potential and then loosely by DFT, which in a few left the potential's cell as it was.", "In our tests the cohesive energies of 22 transition metals missed by 0.4 eV per atom on average, and a compound carries its elements' errors in proportion.", "The states at the Fermi level are averaged over about 0.1 eV.", "A label such as Pd1 counts that element's sites, in the structure's order.", "Our list of phases has no other structure of this formula, so none was compared."], "structure": {"cell": {"a": 4.114, "c": 10.418}, "sites": [["Ca", "2g", 0, 0.5, 0.2558], ["Pd", "1a", 0, 0, 0], ["Pd", "2g", 0, 0.5, 0.6271], ["Ge", "1b", 0.5, 0.5, 0], ["Si", "1c", 0.5, 0.5, 0.5], ["Si", "1d", 0, 0, 0.5], ["Si", "2g", 0, 0.5, 0.8567]], "relaxed_in": "r²SCAN", "before_relaxation": {"source": "a calculated one from the Alexandria database", "space_group": "P-4m2", "cell": {"a": 4.158, "c": 10.43}, "sites": [["Ca", "2g", 0, 0.5, 0.2548], ["Pd", "1a", 0, 0, 0], ["Pd", "2g", 0, 0.5, 0.6264], ["Ge", "1b", 0.5, 0.5, 0], ["Si", "1c", 0.5, 0.5, 0.5], ["Si", "1d", 0, 0, 0.5], ["Si", "2g", 0, 0.5, 0.8569]]}}, "values": {"formation_energy_eV_per_atom": -0.62, "energy_above_hull_meV_per_atom": 75, "cohesive_energy_eV_per_atom": 4.52, "band_gap_eV": 0.0, "states_at_fermi_level_per_eV_per_atom": 0.3, "unenhanced_sommerfeld_coefficient_mJ_per_K2_per_mol_of_atoms": 0.72, "density_g_per_cm3": 5.5, "volume_Å3_per_atom": 17.63, "magnetic_order": "none", "dimensions_of_bonding": 3, "is_polar": false, "nearest_neighbours_Å": {"Pd–Si": 2.39, "Ge–Si": 2.54, "Ca–Si": 3.14}, "neighbours": {"Ca": "8 Si (4 at 3.14 and 4 at 3.27 Å), 6 Pd (4 at 3.15 and 2 at 3.37 Å) and 2 Ge at 3.37 Å", "Pd1": "4 Si at 2.54 Å, 4 Ge at 2.91 Å and 4 Ca at 3.37 Å", "Pd2": "5 Si (1 at 2.39 and 4 at 2.45 Å) and 4 Ca at 3.15 Å", "Ge": "4 Si at 2.54 Å, 4 Pd at 2.91 Å and 4 Ca at 3.37 Å", "Si1 and Si2": "4 Pd at 2.45 Å, 4 Si at 2.91 Å and 4 Ca at 3.27 Å", "Si3": "3 Pd (1 at 2.39 and 2 at 2.54 Å), 2 Ge at 2.54 Å and 4 Ca at 3.14 Å"}, "shortest_distances_of_other_pairs_Å": {"Pd–Pd": 3.93}, "lowest_mixture_of_other_formulas": [{"formula": "CaPd2Si2", "space_group": "I4/mmm", "share_of_atoms": 0.75, "formation_energy_eV_per_atom": -0.815, "structure_is_from": "the Materials Project"}, {"formula": "CaGe2", "space_group": "R-3m", "share_of_atoms": 0.15, "formation_energy_eV_per_atom": -0.56, "structure_is_from": "the Materials Project"}, {"formula": "Si", "share_of_atoms": 0.1}], "energy_above_that_mixture_meV_per_atom": 75}, "notes_on_the_results": {"notes": ["The formation energy is relative to fcc Ca, fcc Pd (ferromagnetic in r²SCAN, unlike the real metal; the moments lower that metal by about 10 meV per Pd atom), diamond Ge and diamond Si.", "No lower state came from starting with parallel or opposed spins."]}, "run_times": {"relaxation_and_ground_state": ["The learned potential PET-MAD, first guess at the structure, which DFT may not use (10 atoms): 10 s on 4 vCPUs (AMD EPYC).", "r²SCAN single point, 11 runs: from 9 s (10 atoms, 196 k-points, light settings) to 32 s (20 atoms, 98 k-points, spin-polarised, light settings) on 4 vCPUs (AMD EPYC), summing to 3.3 min.", "r²SCAN single point (20 atoms, 108 k-points, spin-polarised, light settings): 19 s on 16 vCPUs (AMD EPYC).", "r²SCAN relaxation, 2 runs (10 atoms, 5 steps): 11 s (256 k-points) and 12 s (486 k-points) on 16 vCPUs (AMD EPYC).", "r²SCAN single point with band energies (10 atoms, 256 k-points, bands at 126 k-points): 10 s on 16 vCPUs (AMD EPYC).", "Together these used 28 vCPU-minutes."]}}